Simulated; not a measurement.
{"formula": "Mn2Co", "space_group": "C2/m", "property": "Bader charges", "method": {"name": "r²SCAN, with Bader's analysis of the density", "program": "our DFT code", "known_error": "In our tests on over 100 crystals, our DFT code's and VASP's mean charges of an element differed by 0.01 e in the median, and by about 0.3 e at most, in perchlorates, where our DFT code's match a calculation with all the electrons."}, "notes": ["Sites are numbered by element in the order of the structure's list, and are given only where an element's atoms differ by 0.05 e or more.", "A Bader charge is not an oxidation state: in a salt it's usually smaller, and in an alloy it also counts how the atoms share the space.", "Our own script averages the atoms' charges, and gives any maximum of the density on a bond between two like atoms of a non-metal or metalloid to those atoms.", "Electrons between the atoms, as in an electride, count as an atom's unless the density has a maximum there.", "The remaining notes are on the crystal's structure and ground state.", "r²SCAN puts the magnetic metals Cr, Fe and Co too low in energy beside many of their compounds, so one that has been made can seem unstable, most of all where that element is among its competing phases.", "r²SCAN can give a metal moments that are too large, or that the real one lacks, and can choose the wrong order.", "r²SCAN's large moments on Mn made several metals' volumes over 5% too large in our tests."], "caution": "The crystal's structure or ground state is in some doubt; see the notes after the results.", "values": {"mean_charges_e": {"Mn": 0.23, "Co": -0.46}, "charges_of_unlike_sites_e": {"Mn1": 0.2, "Mn2": 0.26}, "mean_basin_volumes_Å3": {"Mn": 12.2, "Co": 13.3}}, "structure": {"cell": {"a": 8.605, "b": 4.186, "c": 5.088, "beta": 124.72}, "sites": [["Mn", "4i", 0.0032, 0, 0.2533], ["Mn", "4i", 0.3322, 0, 0.2583], ["Co", "4i", 0.3352, 0, 0.753]], "relaxed_in": "r²SCAN", "starting_structure": "a calculated one from the Alexandria database"}, "ground_state": {"method": "r²SCAN", "program": "our DFT code", "energy_above_hull_meV_per_atom": 116, "magnetic_order": "antiferromagnetic"}, "notes_on_the_results": {"notes": ["The remaining notes are on the crystal's structure and ground state.", "The crystal's relaxation began in space group C2/c with 6 atoms in the primitive cell, and didn't keep that symmetry.", "The crystal lies 116 meV per atom above another structure of this formula, one from our own calculations in space group I4/mmm."]}, "run_times": {"this_property": ["Our DFT code, r²SCAN single point with Bader charges (12 atoms, 560 k-points, spin-polarised): 55 s on 16 vCPUs (AMD EPYC)."]}}